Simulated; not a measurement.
{"formula": "LiNdGe2", "space_group": "Pnma", "property": "optical response and colour of a metal", "method": {"name": "r²SCAN", "program": "our DFT code", "known_error": "In our tests on 21 metals, its reflectance near 633 nm missed the measured one by 4 percentage points in the median, but by 19 to 28 in copper, TiN and AuAl₂, and in an earlier test by 38 in VN."}, "notes": ["The spectrum is that of independent particles, without local fields or spin–orbit coupling. The free electrons' damping isn't calculated, but taken as 0.1 eV. The transitions between bands are smeared by 0.1 eV, and their lifetimes, which would smooth peaks and dips, are left out.", "A reflectance is a flat surface's at normal incidence, and the colour is that of its mirror reflection in daylight. They and ε are means over polarisations. The film is free-standing and has that mean ε, and the sunlight is AM1.5G. The sphere is far smaller than the wavelength, and a value for a range is a mean over photon energy. The dip is the lowest clear local minimum from 390 to 750 nm, and its place is only rough.", "The 4f electrons of Nd are held in the core, so every transition from or to them is missing.", "The lowest plasmon is taken as the first energy at which ε₁ rises through zero with an ε₂ under 2, or under 5 if that zero is sharp. The strongest peak of energy loss can lie far higher. Over 8 eV ε₁ often grazes zero, so the plasmon can be many eV wide, and another zero could have counted. Its energy hasn't been tested against measurement.", "The remaining notes are on the crystal's structure and ground state.", "Nd is calculated as trivalent, with its 4f electrons held in the core, so their moment and levels are left out. Its PAW file is pslibrary's, regenerated with an added f projector that was set by agreement with VASP."], "structure": {"cell": {"a": 7.842, "b": 3.941, "c": 10.694}, "sites": [["Li", "4c", 0.0093, 0.25, 0.1098], ["Nd", "4c", 0.3613, 0.25, 0.8648], ["Ge", "4c", 0.2772, 0.25, 0.5677], ["Ge", "4c", 0.3436, 0.25, 0.1831]], "relaxed_in": "r²SCAN", "starting_structure": "a measured one from the Crystallography Open Database"}, "values": {"unscreened_plasma_energy_of_free_electrons_eV": 2.57, "least_unscreened_plasma_energy_over_polarisations_eV": 1.93, "polarisation_of_plasmon_and_onset": "along b", "lowest_plasmon_eV": 14.79, "interband_onset_eV": null, "reflectance_percent": {"450 nm": 46, "550 nm": 45, "633 nm": 45, "650 nm": 45}, "permittivity_at_633_nm": {"ε1": 9.9, "ε2": 16}, "dip_in_reflectance": {"wavelength_nm": 690, "reflectance_percent": 44}, "interband_ε2": {"0.5 eV": 17, "0.75 eV": 19, "1 eV": 21, "1.25 eV": 16, "1.5 eV": 17, "2 eV": 17, "3 eV": 17, "5 eV": 10}, "colour_CIELAB": {"L*": 73, "a*": 1, "b*": -1, "C*": 1}, "sunlight_absorbed_by_an_opaque_piece_percent": 53, "daylight_through_a_10_nm_film_percent": 27, "width_of_hyperbolic_range_eV": 0.0, "absorption_of_a_small_sphere_in_water_um2_per_um3": {"400 to 700 nm": 11, "700 to 1350 nm": 5.0}, "mean_interband_ε2_from_800_to_2500_nm": 19}, "ground_state": {"method": "r²SCAN", "program": "our DFT code", "energy_above_hull_meV_per_atom": 0, "magnetic_order_without_4f_moments": "none"}, "notes_on_the_results": {"notes": ["The free electrons' plasma energy is 2.57 eV (2.1 along a, 3.4 along b and 1.9 along c). The plasmon is given for light polarised along b, where the crystal conducts best. That polarisation's ε₁ first rises through zero at 0.59 eV, but with an ε₂ of 24 that is too damped to count as a plasmon. The lowest zero that is sharp, or has little loss, is the plasmon at 14.79 eV.", "Up to 8 eV, the mean ε₂ of the transitions between bands has local peaks of 21 at 0.9 eV and 18 at 3.2 eV. For light polarised along b, the ε₂ of the transitions between bands is already over 1 at 0.3 eV, the lowest energy that is looked at, so no onset is given. A clear window, in which it stays under 1 just above the plasmon, is looked for only where the plasmon lies under 5 eV.", "At 633 nm, depending on the polarisation, it reflects 46% along a, 47% along b and 43% along c, a contrast of 4 points.", "The absorption of a small sphere of it in water has no strong, clear peak between 0.5 and 5 eV, but rises to 52 μm² per μm³ by 5 eV. The sphere's plasmon needs ε₁ near −3.5 and a small ε₂.", "From 3.47 eV to 4.42 eV, ε₁ is negative for one polarisation and positive for another, and that is the widest of several such stretches. But to count as hyperbolic it has to be larger in size than ε₂ in both, and no such range is 0.05 eV wide. Within that stretch it comes nearest at 3.61 eV, where ε is 0.50 + 11i along a, −5.5 + 24i along b and 3.0 + 14i along c."]}, "run_times": {"this_property": ["Our DFT code, r²SCAN single point with independent-particle optics (16 atoms, 192 k-points, 115 empty bands): 23 min on 16 vCPUs (AMD EPYC)."]}}